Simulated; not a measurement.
{"formula": "Ta3Nb4Co6", "space_group": "R-3m", "property": "relaxed structure and formation energy", "method": {"name": "r²SCAN", "program": "dft", "known_error": "On magnetic metals in our tests, it missed measured formation enthalpies by 0.08 eV per atom and volumes by 2% on average. Its competing phases and elements may have used any of our builds. Put on one zero, their energies agreed within 0.13 meV per atom in nine of ten, but about one magnetic run in fifty ended in another state."}, "notes": ["A learned potential took the relaxation's first steps, and DFT finished it. No distortion of lower symmetry was looked for, except any that an order of spins or orbitals brings, so the crystal may be unstable against one.", "The values with spin–orbit coupling rest on a further run, with no atom moved and the spins started along c. All the others leave it out.", "The hull is built from a list of measured and predicted phases of these elements, in the same method. Most of those were relaxed by a learned potential and then loosely by DFT, which in a few left the potential's cell as it was.", "In our tests the cohesive energies of 22 transition metals missed by 0.4 eV per atom on average, and a compound carries its elements' errors in proportion.", "The states at the Fermi level are averaged over about 0.1 eV.", "A label such as Ta1 counts that element's sites, in the structure's order.", "The formation energy is relative to bcc Ta, bcc Nb and ferromagnetic fcc Co (lower in r²SCAN than its usual form).", "Our list of phases has no other structure of this formula, so none was compared.", "r²SCAN puts the magnetic metals Cr, Fe and Co too low in energy beside many of their compounds, so one that has been made can seem unstable, most of all where that element is among its competing phases. In our tests, the formation energies of CoSb, Co₂P, Zr₂Co, HfCo₂, FeGe, FeSi and Cr₃Si lay about 0.1 to 0.2 eV per atom above measured ones, but those of Pt's alloys with Cr or Fe (CrPt₃, FePt, FePt₃ and Fe₃Pt) lay about as far below.", "r²SCAN can give a metal moments that are too large, or that the real one lacks, and can choose the wrong order."], "caution": "Some of these results are doubtful; see the notes after them.", "values": {"formation_energy_eV_per_atom": -0.123, "energy_above_hull_meV_per_atom": 34, "cohesive_energy_eV_per_atom": 6.12, "band_gap_eV": 0.0, "states_at_fermi_level_per_eV_per_atom": 0.92, "unenhanced_sommerfeld_coefficient_mJ_per_K2_per_mol_of_atoms": 2.16, "density_g_per_cm3": 11.34, "volume_Å3_per_atom": 14.29, "magnetic_order": "antiferromagnetic", "kind_of_order_is_decided_in_this_method": false, "net_moment_μB_per_formula_unit": 0.0, "formation_energy_with_spin_orbit_eV_per_atom": -0.127, "band_gap_with_spin_orbit_eV": 0.0, "states_at_fermi_level_with_spin_orbit_per_eV_per_atom": 0.93, "dimensions_of_bonding": 3, "is_polar": false, "nearest_neighbours_Å": {"Co–Co": 2.42, "Ta–Co": 2.53, "Nb–Nb": 2.57}, "neighbours": {"Ta1": "6 Co at 2.53 Å and 6 Nb at 2.89 Å [icosahedron]", "Ta2": "6 Co at 2.70 Å, 3 Ta at 2.87 Å and 6 Nb (3 at 3.13 and 3 at 3.15 Å)", "Nb1": "4 Nb (1 at 2.72 and 3 at 2.95 Å), 9 Co (3 at 2.78 and 6 at 3.02 Å) and 3 Ta at 2.89 Å", "Nb2": "2 Nb at 2.57 and 2.72 Å, 6 Co at 2.68 Å and 6 Ta (3 at 3.13 and 3 at 3.15 Å)", "Co": "4 Co (2 at 2.42 and 2 at 2.54 Å), 3 Ta (1 at 2.53 and 2 at 2.70 Å) and 5 Nb (2 at 2.68, 1 at 2.78 and 2 at 3.02 Å) [icosahedron]"}, "lowest_mixture_of_other_formulas": [{"formula": "TaCo", "space_group": "Pm-3m", "share_of_atoms": 0.462, "formation_energy_eV_per_atom": -0.207, "structure_is_from": "the Materials Project"}, {"formula": "NbCo", "space_group": "Pm-3m", "share_of_atoms": 0.308, "formation_energy_eV_per_atom": -0.127, "structure_is_from": "the Materials Project"}, {"formula": "Nb2Co", "space_group": "I4/mcm", "share_of_atoms": 0.231, "formation_energy_eV_per_atom": -0.094, "structure_is_by_analogy": true}], "energy_above_that_mixture_meV_per_atom": 34}, "structure": {"cell": {"a": 4.967, "c": 26.081}, "sites": [["Ta", "3a", 0, 0, 0], ["Ta", "6c", 0, 0, 0.1658], ["Nb", "6c", 0, 0, 0.3464], ["Nb", "6c", 0, 0, 0.4508], ["Co", "18h", 0.1628, 0.8372, 0.7456]], "relaxed_in": "r²SCAN", "before_relaxation": {"source": "a calculated one from the Open Quantum Materials Database", "space_group": "R-3m", "cell": {"a": 4.971, "c": 26.034}, "sites": [["Ta", "3a", 0, 0, 0], ["Ta", "6c", 0, 0, 0.1665], ["Nb", "6c", 0, 0, 0.3465], ["Nb", "6c", 0, 0, 0.4502], ["Co", "18h", 0.1628, 0.8372, 0.7454]]}}, "notes_on_the_results": {"notes": ["The relaxed crystal is itself among the listed phases, one from OQMD.", "The magnetic order is undecided, since the lowest states are too close to rank with confidence.", "In its magnetic order, a distortion strains the crystal by up to 1.4%, which is averaged out in the structure that is given."]}, "run_times": {"relaxation_and_ground_state": ["The learned potential PET-OMat, first guess at the structure, which DFT may not use (13 atoms): 9 s on 4 vCPUs (AMD EPYC).", "r²SCAN single point, 6 runs (13 atoms): from 18 s (256 k-points, light settings) to 51 s (196 k-points, spin-polarised, light settings) on 4 vCPUs (Intel Xeon), summing to 3.3 min.", "r²SCAN single point, 11 runs (spin-polarised): from 32 s (26 atoms, 98 k-points, light settings) to 2.4 min (13 atoms, 500 k-points) on 16 vCPUs (Intel Xeon), summing to 12 min.", "r²SCAN relaxation, 5 runs (13 atoms): from 19 s (242 k-points, spin-polarised, 6 steps) to 1.8 min (256 k-points, spin-polarised, 11 steps) on 16 vCPUs, summing to 4.6 min.", "r²SCAN single point (13 atoms, 50 k-points, spin-polarised): 2.2 min on 4 vCPUs (Intel Xeon).", "r²SCAN single point with band energies (13 atoms, 500 k-points, bands at 339 k-points, spin-polarised): 2.7 min on 16 vCPUs (Intel Xeon).", "r²SCAN single point with density of states (13 atoms, 108 k-points, 864-point k-mesh for the density of states, spin-polarised): 67 s on 16 vCPUs (Intel Xeon).", "r²SCAN+SOC single point with density of states (13 atoms, 108 k-points, 864-point k-mesh for the density of states): 2.1 min on 16 vCPUs (AMD EPYC).", "Together these used 6.5 vCPU-hours."]}}